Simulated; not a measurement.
{"series": "Guests making the same hops into vacancies of amorphous Ta₇₅Si₂₅, in which only the guest changes", "guest": "Li", "host": "amorphous Ta₇₅Si₂₅", "what": "One Li atom on a site of Ta, hopping into a vacancy of that site's element beside it. A real glass needn't diffuse by vacancies, which can close up, above all when it's warm.", "method": "Plane-wave PAW DFT in our DFT code, in neutral cells at the host's own lattice, with a Gaussian smearing of 0.1 eV and no vibrational terms. r²SCAN relaxed the atoms to about 0.025 eV/Å, and ran climbing-image elastic bands to 0.06, at the one k-point (¼, ¼, ¼) and without the program's default test that a top has only one unstable direction. Its energies are single points with a search for lower electronic states, on a shifted 2×2×2 mesh, with a smooth cutoff centred on 510 eV, and are extrapolated to no smearing. PBEsol and RPBE have the same structures, scaled to the host's volume in that functional, with no relaxation or search of their own, so a very low barrier can come out negative. They start from r²SCAN's state, or for a foreign guest from V to Ni afresh, with a moment on it.", "search": "The learned potential PET-MAD-S 1.6 tried 24 random vacancies, each with up to three of its nearest like atoms. 19 stayed open at both ends of a hop with a barrier, and each took its easiest such hop. r²SCAN ran 12 of them for the host's own atom, and these are among those that it confirmed. So they aren't a fair sample of all its sites, and probably favour that atom over a guest. A guest starts from that atom's band. The potential also relaxed three bowed paths for it, and r²SCAN ran the lowest that went another way, if that was about as low. Other neighbours' hops, and the vacancy's way back round the guest, weren't tried.", "definitions": "The substitution energy is that of exchanging a host atom for the guest, with both elements as reservoirs. It and the binding count from any lower state to which the host relaxed once its atom was put back (host_settled_by_eV). A vacancy's formation energy is against its own element too. The binding is positive where the guest makes the vacancy cheaper to form. The barrier is the path's top over its start. The activation over the host's own atom is the guest's barrier, less that atom's on the same hop and less the binding. An element's reference is its crystal, relaxed in each functional: body-centred cubic Li; body-centred cubic Ta. A rate is (kT/h) exp(−barrier/kT), with that prefactor assumed, for a guest that is already at the start. It ignores the hop back, and so is no rate of diffusion. Neighbours lie within 0.45 Å of the sum of the two covalent radii. Charges and volumes are Bader's, and are null where the program warned of unstable basins at or beside the guest, and for Be, whose charges proved erratic. Moments are Hirshfeld's, and in a host that is otherwise no magnet a small one on the cell alone may be an artefact. atoms_near lists those within 3.6 Å of the guest, by their x, y and z from it in Å. band is at the one k-point, and gives each image's distance of the guest from its start in Å, and its energy in eV. Of the other bands, an unfinished one was usually stopped as too high, so its top is no saddle, and one to no well ends under 0.05 eV below its top. band's_warnings are the program's own codes. estimated_change_at_a_relaxed_volume_eV comes from the pressures and the bulk modulus, and isn't included in any value.", "lab_check": "This sort of host hasn't been checked. In metallic glasses, changes between guests in the main method's mean activation over the host's own atom missed those in measured activation energies of diffusion by 105% of their size.", "known_errors": "Sites differ, and one guest's barriers in one host scatter by a median 60% of their mean. A missed path leaves a barrier too high. Twice as many bowed paths from another seed moved 48 barriers by a mean of 0.000 eV (0.0% of their mean size). Going from the one k-point to the mesh moved 1309 barriers of voids and vacancies by a mean of 0.05 eV (5% of their mean size), and a 3×3×3 mesh then moved 16 voids' barriers by a mean of 0.02 eV (1% of their mean size). VASP's r²SCAN, on the same structures, differed from 23 barriers by a mean of 0.005 eV (0.5% of their mean size). The test of a top's order left 13 voids' barriers unchanged, 12 of them in metallic glasses. Three more, in trial cells of nitrides, gave no comparison, as the repeat found a lower start. No larger cell was tried.", "the_host": {"cells": "3 periodic cells with no surface, chosen from four or five for a low energy and no strong Bragg peak, though so small a cell can be partly ordered or demixed. Learned potentials quenched them from the melt (NEP89, under 1 GPa, at about 4 and 60 K/ps). The learned PET-MAD-S 1.6 annealed each briefly and kept whichever of 770 or more local disturbances, swaps of unlike atoms among them, lowered it, and r²SCAN relaxed it to about zero stress. Such a glass can still settle further, and a deposited film can be more porous, less pure or crystalline.", "atoms_in_a_cell": {"Si": 25, "Ta": 75}, "in_r²SCAN_without_spin": {"density_g_cm3": 13.92, "one_cell's_rough_bulk_modulus_GPa": 210, "states_at_the_Fermi_level_per_eV_and_atom": 0.59, "mean_Bader_charges_e": {"Si": -1.31, "Ta": 0.44}}}, "over_the_hops": {"on_Ta_sites": {"substitution_energy_eV": {"count": 4, "mean": {"r²SCAN": 0.94, "PBEsol": 0.85, "RPBE": 0.84}, "r²SCAN's_range": [0.74, 1.34], "r²SCAN's_standard_error": 0.14, "methods'_agreement_beyond_0.05_eV": {"on_each_member's_sign": {"agree": 4, "disagree": 0}, "on_each_pair's_order": {"agree": 5, "disagree": 0, "too_close_to_tell": 1}}}, "binding_to_the_vacancy_eV": {"count": 3, "mean": {"r²SCAN": 0.2, "PBEsol": 0.15, "RPBE": 0.18}, "r²SCAN's_range": [-0.1, 0.41], "r²SCAN's_standard_error": 0.15, "methods'_agreement_beyond_0.05_eV": {"on_each_member's_sign": {"agree": 3, "disagree": 0}, "on_each_pair's_order": {"agree": 3, "disagree": 0}}}, "barrier_eV": {"count": 3, "mean": {"r²SCAN": 0.16, "PBEsol": 0.16, "RPBE": 0.17}, "r²SCAN's_range": [0.11, 0.19], "r²SCAN's_standard_error": 0.03, "methods'_agreement_beyond_0.05_eV": {"on_each_member's_sign": {"agree": 3, "disagree": 0}, "on_each_pair's_order": {"agree": 2, "disagree": 0, "too_close_to_tell": 1}}}, "activation_over_the_host's_own_atom_eV": {"count": 3, "mean": {"r²SCAN": -0.55, "PBEsol": -0.43, "RPBE": -0.48}, "r²SCAN's_range": [-0.84, -0.26], "r²SCAN's_standard_error": 0.17, "methods'_agreement_beyond_0.05_eV": {"on_each_member's_sign": {"agree": 3, "disagree": 0}, "on_each_pair's_order": {"agree": 3, "disagree": 0}}}}}, "hops": [{"hop": 1, "cell": 1, "between_sites_of": "Ta", "barrier_eV": {"r²SCAN": 0.11, "PBEsol": 0.1, "RPBE": 0.13}, "end_over_start_eV": {"r²SCAN": -0.03, "PBEsol": -0.06, "RPBE": -0.02}, "substitution_energy_eV": {"r²SCAN": 0.74, "PBEsol": 0.69, "RPBE": 0.68}, "binding_to_the_vacancy_eV": {"r²SCAN": 0.29, "PBEsol": 0.24, "RPBE": 0.29}, "activation_over_the_host's_own_atom_eV": {"r²SCAN": -0.26, "PBEsol": -0.15, "RPBE": -0.25}, "barrier_of_the_host's_own_atom_eV": {"r²SCAN": 0.08, "PBEsol": 0.02, "RPBE": 0.08}, "vacancy's_formation_energy_with_no_guest_eV": {"r²SCAN": 2.82, "PBEsol": 2.83, "RPBE": 2.61}, "log10_of_the_hop's_rate_per_s": {"100 °C": {"r²SCAN": 11.4, "PBEsol": 11.5, "RPBE": 11.2, "spread": 0.3}, "400 °C": {"r²SCAN": 12.3, "PBEsol": 12.4, "RPBE": 12.2, "spread": 0.2}}, "in_r²SCAN": {"with_no_vacancy": {"distance_from_the_site_Å": 0.1, "neighbours": {"Si": {"count": 2, "shortest_Å": 2.49, "mean_Å": 2.49}, "Ta": {"count": 10, "shortest_Å": 2.62, "mean_Å": 2.92}}, "charge_e": 0.81, "volume_Å³": 2.9, "moment_μB": 0.0}, "at_the_start": {"neighbours": {"Si": {"count": 2, "shortest_Å": 2.56, "mean_Å": 2.65}, "Ta": {"count": 8, "shortest_Å": 2.74, "mean_Å": 2.95}}, "charge_e": 0.83, "volume_Å³": 3.3, "moment_μB": 0.0, "atoms_near": "Si -0.91 -1.59 -1.78; Ta -2.03 0.18 1.83; Si -1.79 2.08 0.15; Ta 1.22 0.45 -2.45; Ta 2.49 1.31 0.59; Ta -1.55 -2.31 0.76; Ta 0.15 2.03 2.15; Ta 0.45 2.71 -1.13; Ta 0.48 -1.37 2.77; Ta -1.85 0.74 -2.60; Si 3.12 -0.89 -1.09"}, "at_the_top": {"neighbours": {"Si": {"count": 2, "shortest_Å": 2.61, "mean_Å": 2.71}, "Ta": {"count": 6, "shortest_Å": 2.82, "mean_Å": 2.98}}, "charge_e": 0.85, "volume_Å³": 3.6, "moment_μB": 0.0, "atoms_near": "Si -1.50 -0.93 -1.92; Si 2.53 -0.23 -1.20; Ta 1.93 1.99 0.51; Ta -0.11 -0.75 2.74; Ta -2.24 -1.66 0.58; Ta 0.64 1.12 -2.55; Ta -2.50 0.78 1.71; Ta -0.42 2.66 2.03; Ta -0.15 3.33 -1.20; Ta 3.28 -0.42 1.30"}, "moving_most_across_the_top": "the guest", "at_the_end": {"neighbours": {"Si": {"count": 2, "shortest_Å": 2.48, "mean_Å": 2.57}, "Ta": {"count": 8, "shortest_Å": 2.87, "mean_Å": 3.12}}, "charge_e": 0.85, "volume_Å³": 3.5, "moment_μB": 0.0}, "jump_Å": 2.13, "neighbours_left_behind": 5, "other_atoms_that_moved_over_1_Å": [], "band": [[0.0, 0.0], [0.5, 0.05], [0.9, 0.07], [1.1, 0.06], [1.6, -0.01], [1.8, -0.07], [2.1, -0.1]], "moved_with_spin": false, "rise_in_the_cell's_pressure_from_start_to_top_GPa": 0.0, "estimated_change_at_a_relaxed_volume_eV": {"barrier": 0.0}}}, {"hop": 2, "cell": 1, "between_sites_of": "Ta", "barrier_eV": {"r²SCAN": 0.18, "PBEsol": 0.16, "RPBE": 0.21}, "end_over_start_eV": {"r²SCAN": -0.52, "PBEsol": -0.58, "RPBE": -0.44}, "substitution_energy_eV": {"r²SCAN": 1.34, "PBEsol": 1.19, "RPBE": 1.18}, "binding_to_the_vacancy_eV": {"r²SCAN": 0.41, "PBEsol": 0.36, "RPBE": 0.36}, "activation_over_the_host's_own_atom_eV": {"r²SCAN": -0.84, "PBEsol": -0.7, "RPBE": -0.7}, "barrier_of_the_host's_own_atom_eV": {"r²SCAN": 0.61, "PBEsol": 0.51, "RPBE": 0.55}, "vacancy's_formation_energy_with_no_guest_eV": {"r²SCAN": 3.33, "PBEsol": 3.31, "RPBE": 3.03}, "log10_of_the_hop's_rate_per_s": {"100 °C": {"r²SCAN": 10.4, "PBEsol": 10.7, "RPBE": 10.1, "spread": 0.6}, "400 °C": {"r²SCAN": 11.8, "PBEsol": 11.9, "RPBE": 11.6, "spread": 0.3}}, "in_r²SCAN": {"with_no_vacancy": {"distance_from_the_site_Å": 0.2, "neighbours": {"Si": {"count": 3, "shortest_Å": 2.35, "mean_Å": 2.47}, "Ta": {"count": 9, "shortest_Å": 2.79, "mean_Å": 3.07}}, "charge_e": 0.83, "volume_Å³": 3.0, "moment_μB": 0.0}, "at_the_start": {"neighbours": {"Si": {"count": 3, "shortest_Å": 2.38, "mean_Å": 2.48}, "Ta": {"count": 8, "shortest_Å": 2.76, "mean_Å": 3.12}}, "charge_e": 0.83, "volume_Å³": 3.2, "moment_μB": 0.0, "atoms_near": "Si -1.87 1.19 0.87; Si 1.95 0.10 1.52; Si -1.37 -0.86 -2.01; Ta 0.59 -2.49 -1.04; Ta 2.36 1.61 -0.71; Ta -2.76 -1.24 0.14; Ta 0.04 2.14 2.23; Ta -0.26 2.96 -0.87; Ta -1.63 -0.73 2.72; Ta -2.67 1.35 -1.53; Ta 0.97 -2.26 2.34; Ta 3.17 -0.93 -0.98"}, "at_the_top": {"neighbours": {"Si": {"count": 3, "shortest_Å": 2.42, "mean_Å": 2.63}, "Ta": {"count": 5, "shortest_Å": 2.65, "mean_Å": 2.91}}, "charge_e": 0.84, "volume_Å³": 3.4, "moment_μB": 0.0, "atoms_near": "Si -1.66 -1.33 -1.15; Ta 2.20 1.46 0.25; Si -1.95 0.79 1.63; Ta -0.50 2.72 -0.08; Si 1.62 -0.25 2.28; Ta 0.54 -2.80 0.02; Ta -2.86 0.98 -0.71; Ta 2.98 -1.11 -0.16; Si -1.28 1.82 -2.47; Ta -2.95 -1.59 1.03; Ta -0.17 1.90 3.03"}, "moving_most_across_the_top": "the guest", "at_the_end": {"neighbours": {"Si": {"count": 2, "shortest_Å": 2.47, "mean_Å": 2.58}, "Ta": {"count": 8, "shortest_Å": 2.79, "mean_Å": 3.02}}, "charge_e": 0.84, "volume_Å³": 3.3, "moment_μB": 0.0}, "jump_Å": 2.46, "neighbours_left_behind": 7, "other_atoms_that_moved_over_1_Å": [], "band": [[0.0, 0.0], [0.2, 0.02], [0.7, 0.12], [0.9, 0.15], [1.3, 0.08], [1.8, -0.17], [2.2, -0.42], [2.5, -0.52]], "moved_with_spin": false, "rise_in_the_cell's_pressure_from_start_to_top_GPa": -0.06, "estimated_change_at_a_relaxed_volume_eV": {"barrier": 0.0}}}, {"hop": 3, "cell": 2, "between_sites_of": "Ta", "no_barrier": "The guest hardly rests at its start, as its path rises by under 0.05 eV, on the band or in the single points.", "no_binding": "The pair falls from its start with hardly any barrier, so that is no resting place.", "substitution_energy_eV": {"r²SCAN": 0.78, "PBEsol": 0.74, "RPBE": 0.72}, "barrier_of_the_host's_own_atom_eV": {"r²SCAN": 0.41, "PBEsol": 0.32, "RPBE": 0.41}, "vacancy's_formation_energy_with_no_guest_eV": {"r²SCAN": 3.22, "PBEsol": 3.25, "RPBE": 3.02}, "in_r²SCAN": {"with_no_vacancy": {"distance_from_the_site_Å": 0.3, "neighbours": {"Si": {"count": 1, "shortest_Å": 2.25, "mean_Å": 2.25}, "Ta": {"count": 9, "shortest_Å": 2.52, "mean_Å": 2.81}}, "charge_e": 0.8, "volume_Å³": 2.8, "moment_μB": 0.0}, "at_the_start": {"neighbours": {"Si": {"count": 1, "shortest_Å": 2.27, "mean_Å": 2.27}, "Ta": {"count": 8, "shortest_Å": 2.55, "mean_Å": 2.83}}, "charge_e": 0.8, "volume_Å³": 3.0, "moment_μB": 0.0, "atoms_near": "Si -0.82 -0.74 -1.98; Ta 1.54 0.70 1.90; Ta -1.33 -0.47 2.36; Ta 1.89 -2.07 0.30; Ta -1.29 1.99 -1.54; Ta 1.64 -0.14 -2.32; Ta -1.22 -2.61 0.12; Ta -2.87 -0.50 -0.38; Ta 1.82 2.38 -0.28; Ta 3.57 0.06 -0.35"}}}, {"hop": 4, "cell": 3, "between_sites_of": "Ta", "barrier_eV": {"r²SCAN": 0.19, "PBEsol": 0.2, "RPBE": 0.19}, "end_over_start_eV": {"r²SCAN": 0.09, "PBEsol": 0.11, "RPBE": 0.09}, "substitution_energy_eV": {"r²SCAN": 0.89, "PBEsol": 0.8, "RPBE": 0.79}, "binding_to_the_vacancy_eV": {"r²SCAN": -0.1, "PBEsol": -0.14, "RPBE": -0.11}, "activation_over_the_host's_own_atom_eV": {"r²SCAN": -0.54, "PBEsol": -0.42, "RPBE": -0.49}, "barrier_of_the_host's_own_atom_eV": {"r²SCAN": 0.83, "PBEsol": 0.76, "RPBE": 0.78}, "vacancy's_formation_energy_with_no_guest_eV": {"r²SCAN": 1.88, "PBEsol": 1.84, "RPBE": 1.73}, "log10_of_the_hop's_rate_per_s": {"100 °C": {"r²SCAN": 10.3, "PBEsol": 10.1, "RPBE": 10.4, "spread": 0.3}, "400 °C": {"r²SCAN": 11.7, "PBEsol": 11.6, "RPBE": 11.8, "spread": 0.2}}, "in_r²SCAN": {"with_no_vacancy": {"distance_from_the_site_Å": 0.2, "neighbours": {"Si": {"count": 4, "shortest_Å": 2.41, "mean_Å": 2.58}, "Ta": {"count": 7, "shortest_Å": 2.62, "mean_Å": 2.9}}, "charge_e": 0.82, "volume_Å³": 2.9, "moment_μB": 0.0}, "at_the_start": {"neighbours": {"Si": {"count": 3, "shortest_Å": 2.4, "mean_Å": 2.52}, "Ta": {"count": 7, "shortest_Å": 2.86, "mean_Å": 3.02}}, "charge_e": 0.84, "volume_Å³": 3.2, "moment_μB": 0.0, "atoms_near": "Si -0.19 -0.61 2.31; Si -0.30 -0.71 -2.32; Si 2.69 0.36 0.17; Ta 1.11 2.57 0.59; Si -0.55 2.49 -1.36; Ta -2.62 -0.50 1.15; Ta 1.74 1.19 -2.07; Ta 2.04 -1.65 -1.35; Ta -1.81 2.32 0.99; Ta -2.74 0.47 -1.41; Ta 1.93 -2.04 1.69; Ta 2.27 0.70 2.69"}, "at_the_top": {"neighbours": {"Si": {"count": 2, "shortest_Å": 2.35, "mean_Å": 2.37}, "Ta": {"count": 5, "shortest_Å": 2.75, "mean_Å": 2.94}}, "charge_e": 0.84, "volume_Å³": 3.3, "moment_μB": 0.0, "atoms_near": "Si -0.04 0.26 -2.33; Si 0.09 0.41 2.35; Ta -2.40 0.49 1.25; Ta 2.32 -0.74 -1.31; Ta 0.59 -2.96 -0.13; Ta 2.21 -1.11 1.75; Ta -2.45 1.41 -1.34; Si 2.93 1.26 0.23; Ta -2.23 -1.28 -2.32; Ta -0.35 -2.20 2.67; Ta 1.97 2.11 -1.99"}, "moving_most_across_the_top": "the guest", "at_the_end": {"neighbours": {"Si": {"count": 2, "shortest_Å": 2.46, "mean_Å": 2.55}, "Ta": {"count": 9, "shortest_Å": 2.65, "mean_Å": 3.04}}, "charge_e": 0.83, "volume_Å³": 3.3, "moment_μB": 0.0}, "jump_Å": 1.83, "neighbours_left_behind": 4, "other_atoms_that_moved_over_1_Å": [], "band": [[0.0, 0.0], [0.3, 0.06], [0.7, 0.17], [1.0, 0.19], [1.2, 0.17], [1.4, 0.14], [1.7, 0.09], [1.8, 0.07]], "moved_with_spin": false, "rise_in_the_cell's_pressure_from_start_to_top_GPa": 0.11, "estimated_change_at_a_relaxed_volume_eV": {"barrier": 0.01}}}], "run_times": ["r²SCAN relaxations and elastic bands in our DFT code, for a hop into a vacancy, 3 runs (99 atoms): 36 to 43 s each on one H200.", "searches for lower electronic states, and single points in r²SCAN, PBEsol and RPBE, in our DFT code, 6 runs (99 to 100 atoms): 44 to 132 s each on one H200.", "a search for paths on the learned potential PET-MAD-S 1.6, 4 runs (99 atoms): 340 to 591 s each on 4 vCPUs (AMD EPYC).", "r²SCAN relaxations and elastic bands in our DFT code, for a hop into a vacancy, 5 runs (99 atoms): 31 to 45 s each on one H100.", "searches for lower electronic states, and single points in r²SCAN, PBEsol and RPBE, in our DFT code, 9 runs (99 to 100 atoms): 51 to 172 s each on one H100.", "r²SCAN relaxations in our DFT code, of a guest on the host's site, 4 runs (100 atoms): 221 to 391 s each on 8 vCPUs (AMD EPYC).", "r²SCAN relaxation of an element's crystal in our DFT code, 2 runs (1 atoms): 8 to 11 s each on 8 vCPUs (AMD EPYC).", "PBEsol relaxation of an element's crystal in our DFT code, 2 runs (1 atoms): 7 to 8 s each on 8 vCPUs (AMD EPYC).", "RPBE relaxation of an element's crystal in our DFT code, 2 runs (1 atoms): 6 to 9 s each on 8 vCPUs (AMD EPYC)."]}